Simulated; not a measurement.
{"formula": "Pd3Pt4In", "space_group": "I4/mmm", "property": "plasma frequency and Fermi velocity", "method": {"name": "r²SCAN", "program": "The DFT code and BoltzTraP2 26.3.1", "known_error": "In our tests on 28 metals, its plasma frequencies missed the measured ones by 13% in the median and were mostly too high, most of all in the magnets Fe and FeSn, at 1.7 and 2.6 times the measured."}, "notes": ["BoltzTraP2 interpolated the bands from 2669 irreducible k-points. The sums over the Fermi surface are at 300 K, without spin–orbit coupling. The plasma frequency is Drude's, unscreened. All electrons are taken to have one mean free path λ, which isn't calculated. Correlations that make electrons heavier are left out.", "These are the figures of the magnetic order that is given, and can change much with that order."], "caution": "The crystal's structure or ground state is in some doubt; see the notes after the results.", "values": {"plasma_frequency_eV": 4.61, "rms_fermi_velocity_1e5_m_per_s": 3.3, "resistivity_times_mean_free_path_1e-16_ohm_m2": 9.8, "lowest_plasma_frequency_eV": 3.18, "highest_plasma_frequency_eV": 5.17, "resistivity_times_mean_free_path_along_best_axis_1e-16_ohm_m2": 8.17, "resistivity_times_mean_free_path_along_worst_axis_1e-16_ohm_m2": 16.3, "spin_polarisation_of_current_percent": -1}, "structure": {"cell": {"a": 3.94, "c": 16.05}, "sites": [["Pd", "2a", 0, 0, 0], ["Pd", "4e", 0, 0, 0.2485], ["Pt", "8g", 0, 0.5, 0.1268], ["In", "2b", 0, 0, 0.5]], "relaxed_in": "r²SCAN", "starting_structure": "a calculated one from the Alexandria database"}, "ground_state": {"method": "r²SCAN", "program": "dft", "energy_above_hull_meV_per_atom": 18, "magnetic_order": "ferromagnetic", "kind_of_order_is_decided_in_this_method": false}, "notes_on_the_results": {"notes": ["The plasma frequency is 5.17 eV in the ab plane and 3.18 along c, with a root mean square of 4.61.", "The resistivity times λ is 8.17 × 10⁻¹⁶ Ω m² in the ab plane and 16.3 along c, with a harmonic mean of 9.80.", "The mean plasma frequency is 3.24 eV for the majority spin and 3.27 eV for the minority spin, which add in squares. In these sums the two spins have 0.52 and 0.64 states per eV and atom, with root-mean-square velocities of 3.49 and 3.14 × 10⁵ m/s. With one relaxation time, the current's spin polarisation is 1%, in favour of the minority spin.", "The remaining notes are on the crystal's structure and ground state.", "The magnetic order is undecided, since the lowest states are too close to rank with confidence. DFT often gives a metal weak moments that the real one lacks, so this one's may not be real.", "The moments vanish in a run with spin–orbit coupling, so the magnetic order that is given may exist only without it."]}, "run_times": {"this_property": ["r²SCAN single point with band energies, 14 runs (8 atoms, 675 k-points, spin-polarised): from 14 s (bands at 65 k-points) to 28 s (bands at 320 k-points) on 16 vCPUs (AMD EPYC), summing to 5.3 min.", "BoltzTraP2, band interpolation and Boltzmann transport, 5 runs (8 atoms): from 7 s (18 bands, 65 irreducible k-points) to 80 s (20 bands, 2,669 irreducible k-points) on 4 vCPUs, summing to 2.5 min.", "Together these used 96 vCPU-minutes."]}}